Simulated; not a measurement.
{"material": "amorphous SiO₂/largely crystalline HfO₂ with an oxide layer of 75% Zr and 25% Sn", "family": "dipole layers between amorphous silica and largely crystalline hafnia", "design": {"dopant": "Zr", "codopant": "Sn", "share": 25}, "added_cations_1e14_per_cm2": {"Sn": 1.81, "Zr": 5.44}, "method": "Learned potentials made this structure. NEP89 quenched the two films, and PET-MAD relaxed them, and then, with every mass set to 25 u, melted the middle of the stack at 5000 K, held it at 3200 K for 4.5 ps, cooled it to 1400 K in 9 ps and then to 100 K, and relaxed it. r²SCAN at 500 eV (PAW, Γ point, dipole correction) then relaxed it for up to 12 steps, towards 0.12 eV/Å. Atoms tagged 0 stayed where the potentials put them, and those tagged 2 moved as one body. The undoped stacks' and crystalline oxides' values were calculated beforehand in the DFT code, with the same PAW files. A threshold shift is the vacuum step of a blank, which is the same stack with a layer of HfO₂, less this stack's.", "check_against_measurements": "This method missed its check: for six elements, differences between mean shifts were 0.32 V off, where 0.25 was allowed and predicting no change gives 0.44. That supports a large change's direction, and not its size. The other quantities are unchecked. No measured shift was compared for Sn. No measured shift was compared for Zr.", "limits": "There is no silicon channel, gate metal or fixed charge, and the layer was put at the interface by hand. The potentials have no explicit long-range electrostatics. PET-MAD's energies favour large dipoles more than r²SCAN's do, so it probably exaggerates differences between layers. The slab's free faces can set its gap. The melt's height is fixed by an assumed volume for each oxide, which the added thickness mostly repeats.", "note": "This is one small glass. Its step scatters from glass to glass by 0.6 to 1.2 V, depending on the layer, so only the mean of many is a prediction. A state's shares are as the DFT code divides it among the atoms, and another division would give other shares.", "zero_of_the_shifts": "The blank only adds HfO₂ to HfO₂, which should shift nothing, yet its vacuum step lies 0.26 ± 0.05 V from that of the stack with no layer, for an unknown cause. So the zero of these shifts is unsure by about that much, and those from the blank were mostly more negative than the measured ones. This layer's mean shift is negative from the blank and positive from the stack with no layer, so the calculation doesn't show which way it moves a threshold.", "threshold_shift_of_all_cells_V": {"mean": -0.15, "standard_error": 0.069, "cells": 124, "mean_from_the_stack_with_no_layer": 0.107}, "r2SCAN": {"vacuum_step_hafnia_less_silica_eV": -0.72, "slab_gap_eV": 3.354, "highest_filled_state_shares": {"Si": 0.0, "O": 0.94, "Hf": 0.06, "Zr": 0.0, "Sn": 0.0}, "lowest_empty_state_shares": {"Si": 0.0, "O": 0.41, "Hf": 0.57, "Zr": 0.0, "Sn": 0.01}, "threshold_shift_V": -0.441, "largest_force_left_eV_per_angstrom": 0.104, "dopants": {"Sn": {"effective_coordination_number": 5.6, "oxygen_bond_angstrom": 2.053, "share_of_its_oxygens_on_Si": 0.09, "share_of_its_oxygens_on_Hf": 0.55}, "Zr": {"effective_coordination_number": 4.97, "oxygen_bond_angstrom": 2.062, "share_of_its_oxygens_on_Si": 0.26, "share_of_its_oxygens_on_Hf": 0.52}}, "Si_O_Si_bridges": 44, "oxygens_on_one_Si": 9, "O_O_bonds": 0}, "structure_from_the_learned_potentials": {"cell_angstrom": [10.5, 10.5, 30.0], "elements": "Si Si O O Si O Si O Si Si O O O O O O Si O O Si O O Si O O O O O Si O O O O Si O O Si Si O O Si O Si Si O O Si Si O O O O O O Si O O O O O O O Si O O Si O Si Si O O Si O O O O O O Hf O Hf O O O Hf O O O O O O O Hf O O Hf O O O Hf O Hf Hf Hf Hf O Hf O Hf Hf O Hf O O O O O Hf O O Hf Hf O O Hf Hf O O O O O O O O O Hf Hf O O O Hf O Hf Hf Zr Sn O O Zr O Sn O O O Zr O Zr O O O O O O Zr O Zr O O", "tags": "010100001110000111011110010011111110011000011100010101100011100111101110222111122111211111221222111121221221211221212112212121111211122211211112111111111111111111111111", "positions_angstrom": [[4.026, 0.804, 6.357], [8.888, 4.93, 13.647], [7.85, 9.579, 5.511], [9.012, 8.348, 12.264], [6.425, 9.243, 6.268], [7.815, 1.216, 8.724], [9.622, 6.257, 6.186], [5.628, 2.714, 9.004], [3.483, 7.789, 12.131], [0.034, 4.011, 11.484], [0.606, 7.746, 11.013], [0.784, 2.546, 5.666], [5.471, 4.987, 5.717], [0.204, 5.222, 5.485], [9.85, 6.064, 7.804], [0.931, 9.939, 12.174], [7.163, 2.508, 9.557], [1.98, 1.814, 9.679], [6.724, 6.075, 7.778], [7.023, 5.601, 9.322], [10.437, 4.577, 9.995], [5.555, 5.242, 9.941], [0.166, 8.486, 12.392], [9.876, 7.841, 5.839], [8.093, 5.905, 5.676], [4.892, 7.211, 12.652], [2.8, 4.302, 5.605], [1.184, 4.244, 7.678], [7.863, 8.282, 11.064], [7.208, 2.087, 11.164], [1.476, 6.594, 8.955], [3.678, 3.598, 10.458], [9.637, 2.682, 11.609], [4.701, 4.02, 9.3], [7.646, 6.806, 10.29], [3.598, 0.368, 7.89], [8.024, 10.09, 8.634], [1.76, 7.931, 9.861], [6.598, 8.957, 11.782], [4.524, 2.376, 6.201], [1.084, 0.961, 5.969], [5.212, 10.276, 5.884], [9.383, 9.387, 6.08], [9.095, 1.132, 15.154], [10.004, 5.154, 12.485], [1.537, 3.55, 11.775], [1.238, 4.073, 6.066], [2.177, 0.593, 8.679], [4.113, 4.438, 7.858], [3.949, 4.951, 17.945], [6.049, 7.687, 5.87], [3.192, 7.561, 10.579], [2.629, 0.649, 5.488], [8.374, 9.386, 10.012], [8.244, 2.405, 12.396], [6.734, 9.429, 7.87], [9.28, 9.691, 7.686], [1.032, 0.646, 7.557], [7.767, 4.077, 9.369], [2.086, 3.488, 16.032], [1.906, 9.511, 9.35], [10.432, 10.447, 5.387], [4.257, 4.004, 6.3], [8.034, 1.818, 16.222], [9.643, 4.595, 14.99], [2.557, 2.594, 10.985], [9.04, 10.024, 15.402], [0.467, 5.274, 8.698], [2.359, 0.062, 12.657], [8.577, 1.36, 13.582], [2.955, 1.397, 11.978], [6.55, 6.152, 6.183], [5.461, 9.795, 23.801], [7.927, 8.376, 22.458], [2.911, 9.919, 23.914], [9.078, 3.077, 20.023], [6.464, 7.992, 18.14], [0.149, 1.19, 21.861], [0.243, 4.042, 16.529], [10.434, 9.947, 23.957], [9.763, 1.372, 23.604], [1.342, 8.186, 18.301], [0.163, 8.245, 21.876], [7.799, 3.814, 13.12], [9.53, 4.71, 23.471], [2.208, 0.216, 14.219], [6.836, 4.579, 18.844], [2.42, 6.693, 16.178], [6.614, 1.538, 18.582], [6.662, 6.7, 20.293], [3.022, 6.576, 23.842], [7.951, 4.524, 22.287], [0.216, 1.481, 19.567], [0.526, 3.035, 23.75], [8.396, 6.402, 23.932], [6.682, 9.98, 22.231], [9.046, 0.727, 18.795], [0.199, 4.808, 21.852], [5.383, 4.963, 21.822], [2.579, 6.481, 18.276], [5.49, 1.32, 21.995], [2.58, 9.904, 18.479], [4.166, 8.258, 23.352], [1.856, 3.031, 22.225], [2.063, 1.307, 15.979], [2.678, 8.286, 21.938], [1.567, 9.982, 22.308], [10.23, 2.781, 17.922], [4.218, 1.072, 23.605], [7.587, 10.027, 18.399], [2.128, 9.786, 16.447], [9.588, 8.051, 23.509], [0.336, 6.462, 23.813], [4.401, 2.991, 20.02], [2.756, 4.824, 21.997], [6.54, 9.961, 20.128], [5.743, 1.762, 24.613], [5.084, 4.799, 19.757], [3.936, 8.255, 17.926], [8.613, 2.982, 24.313], [6.892, 6.35, 22.414], [4.972, 1.162, 19.704], [8.001, 0.892, 22.883], [9.02, 4.846, 17.784], [4.285, 4.959, 23.506], [7.933, 6.461, 18.518], [3.948, 1.989, 15.623], [1.084, 10.021, 20.129], [1.364, 6.444, 20.156], [3.442, 3.036, 23.675], [9.346, 6.35, 19.946], [5.398, 8.316, 21.783], [1.322, 3.079, 20.226], [5.514, 6.788, 23.788], [2.696, 1.168, 22.083], [1.649, 6.486, 22.244], [8.097, 2.969, 18.243], [1.528, 1.096, 18.052], [5.974, 4.315, 24.292], [8.851, 8.539, 18.907], [0.067, 8.081, 19.788], [1.068, 5.162, 17.996], [5.149, 8.15, 19.78], [6.803, 2.829, 23.373], [5.843, 6.054, 14.012], [5.846, 1.419, 16.081], [0.162, 8.138, 14.035], [5.944, 0.696, 14.178], [4.148, 4.119, 16.05], [4.103, 0.745, 17.965], [5.365, 8.248, 16.438], [6.313, 10.072, 16.745], [3.633, 9.493, 12.31], [2.323, 7.466, 13.16], [10.455, 4.614, 19.696], [3.927, 9.856, 20.079], [5.549, 9.511, 13.394], [0.074, 1.8, 15.405], [4.166, 8.782, 14.906], [6.647, 8.284, 14.634], [5.933, 3.338, 16.564], [8.535, 7.246, 16.593], [7.952, 6.236, 13.836], [8.691, 8.097, 14.925], [3.969, 6.553, 19.886], [2.146, 8.262, 15.104], [4.695, 4.536, 14.127], [5.395, 6.284, 15.926]]}, "structure_after_r2SCAN": {"cell_angstrom": [10.5, 10.5, 30.0], "elements": "Si Si O O Si O Si O Si Si O O O O O O Si O O Si O O Si O O O O O Si O O O O Si O O Si Si O O Si O Si Si O O Si Si O O O O O O Si O O O O O O O Si O O Si O Si Si O O Si O O O O O O Hf O Hf O O O Hf O O O O O O O Hf O O Hf O O O Hf O Hf Hf Hf Hf O Hf O Hf Hf O Hf O O O O O Hf O O Hf Hf O O Hf Hf O O O O O O O O O Hf Hf O O O Hf O Hf Hf Zr Sn O O Zr O Sn O O O Zr O Zr O O O O O O Zr O Zr O O", "tags": "010100001110000111011110010011111110011000011100010101100011100111101110222111122111211111221222111121221221211221212112212121111211122211211112111111111111111111111111", "positions_angstrom": [[4.026, 0.804, 6.357], [8.766, 4.831, 13.588], [7.85, 9.579, 5.511], [9.041, 8.195, 12.254], [6.425, 9.243, 6.268], [7.815, 1.216, 8.724], [9.622, 6.257, 6.186], [5.628, 2.714, 9.004], [3.269, 7.785, 12.073], [-0.026, 3.965, 11.453], [0.493, 7.806, 10.859], [0.784, 2.546, 5.666], [5.471, 4.987, 5.717], [0.204, 5.222, 5.485], [9.85, 6.064, 7.804], [0.847, 9.865, 12.298], [7.156, 2.491, 9.546], [1.977, 1.822, 9.666], [6.724, 6.075, 7.778], [7.029, 5.573, 9.308], [10.417, 4.54, 9.964], [5.559, 5.224, 9.939], [0.243, 8.299, 12.424], [9.876, 7.841, 5.839], [8.093, 5.905, 5.676], [4.573, 7.097, 12.689], [2.8, 4.302, 5.605], [1.184, 4.244, 7.678], [7.894, 8.198, 11.072], [7.182, 2.014, 11.13], [1.484, 6.581, 8.897], [3.675, 3.569, 10.473], [9.619, 2.609, 11.597], [4.692, 4.007, 9.306], [7.692, 6.749, 10.255], [3.598, 0.368, 7.89], [8.024, 10.09, 8.634], [1.692, 7.95, 9.776], [6.573, 8.708, 11.85], [4.524, 2.376, 6.201], [1.084, 0.961, 5.969], [5.212, 10.276, 5.884], [9.383, 9.387, 6.08], [8.946, 0.941, 15.117], [9.862, 5.105, 12.412], [1.497, 3.564, 11.753], [1.238, 4.073, 6.066], [2.177, 0.593, 8.679], [4.113, 4.438, 7.858], [3.649, 4.714, 17.859], [6.049, 7.687, 5.87], [3.12, 7.586, 10.508], [2.629, 0.649, 5.488], [8.275, 9.389, 10.043], [8.219, 2.279, 12.363], [6.734, 9.429, 7.87], [9.28, 9.691, 7.686], [1.032, 0.646, 7.557], [7.765, 4.049, 9.362], [1.899, 3.215, 16.074], [1.885, 9.53, 9.312], [10.432, 10.447, 5.387], [4.257, 4.004, 6.3], [7.843, 1.658, 16.124], [9.584, 4.512, 14.899], [2.526, 2.583, 10.996], [8.784, 9.849, 15.369], [0.467, 5.274, 8.698], [2.254, 0.053, 12.732], [8.53, 1.204, 13.524], [2.844, 1.364, 11.992], [6.55, 6.152, 6.183], [4.973, 9.487, 23.736], [7.439, 8.068, 22.393], [2.424, 9.61, 23.849], [8.614, 2.832, 19.98], [6.079, 7.715, 18.056], [-0.345, 0.877, 21.788], [-0.023, 3.665, 16.439], [9.947, 9.638, 23.892], [9.275, 1.064, 23.539], [0.903, 7.841, 18.204], [-0.333, 7.9, 21.805], [7.734, 3.658, 13.102], [9.042, 4.401, 23.406], [2.189, 0.263, 14.284], [6.451, 4.313, 18.81], [2.144, 6.387, 16.079], [6.098, 1.312, 18.321], [6.202, 6.412, 20.213], [2.535, 6.268, 23.777], [7.463, 4.216, 22.222], [-0.267, 1.178, 19.54], [0.039, 2.727, 23.686], [7.908, 6.093, 23.867], [6.195, 9.672, 22.166], [8.536, 0.565, 18.687], [-0.282, 4.502, 21.78], [4.907, 4.665, 21.756], [2.188, 6.169, 18.187], [5.003, 1.012, 21.93], [2.058, 9.568, 18.455], [3.678, 7.95, 23.288], [1.368, 2.723, 22.16], [2.029, 1.098, 16.136], [2.191, 7.977, 21.873], [1.08, 9.674, 22.243], [9.884, 2.598, 17.988], [3.73, 0.764, 23.54], [7.181, 9.747, 18.334], [1.717, 9.511, 16.386], [9.1, 7.743, 23.444], [-0.152, 6.153, 23.748], [4.024, 2.723, 19.924], [2.269, 4.515, 21.932], [6.079, 9.74, 20.026], [5.256, 1.454, 24.548], [4.691, 4.548, 19.692], [3.547, 7.996, 17.827], [8.126, 2.673, 24.248], [6.404, 6.042, 22.35], [4.502, 0.899, 19.526], [7.514, 0.583, 22.818], [8.595, 4.554, 17.598], [3.798, 4.651, 23.442], [7.536, 6.15, 18.401], [3.869, 1.843, 15.654], [0.604, 9.664, 20.09], [0.931, 6.119, 20.079], [2.954, 2.728, 23.611], [8.924, 6.024, 19.803], [4.9, 8.04, 21.699], [0.892, 2.748, 20.173], [5.027, 6.48, 23.724], [2.208, 0.859, 22.019], [1.162, 6.178, 22.179], [7.711, 2.741, 18.166], [0.983, 0.721, 18.047], [5.486, 4.006, 24.228], [8.418, 8.308, 18.932], [-0.369, 7.743, 19.72], [0.715, 4.849, 17.906], [4.724, 7.87, 19.692], [6.316, 2.521, 23.308], [5.632, 5.879, 13.932], [5.763, 1.296, 15.972], [-0.012, 7.975, 14.121], [5.844, 0.52, 14.105], [3.962, 3.958, 15.951], [3.425, 0.575, 17.852], [5.026, 8.024, 16.365], [5.926, 9.864, 16.682], [3.502, 9.45, 12.328], [1.913, 7.525, 12.919], [10.072, 4.288, 19.593], [3.484, 9.593, 19.946], [5.426, 9.325, 13.362], [-0.112, 1.62, 15.479], [3.88, 8.584, 14.835], [6.402, 8.065, 14.643], [5.809, 3.268, 16.377], [8.27, 7.076, 16.575], [7.767, 6.086, 13.785], [8.496, 7.911, 14.904], [3.528, 6.291, 19.814], [1.882, 8.027, 15.12], [4.478, 4.379, 13.992], [5.121, 6.059, 15.84]]}, "run_times": ["melt and quench of 2 cells with the learned potential PET-MAD, 64 runs (168 atoms): 4,384 to 7,392 s each on 4 vCPUs (AMD EPYC).", "r²SCAN relaxation, 128 runs (168 atoms): 112 to 1,447 s each on 16 vCPUs (AMD EPYC, Intel Xeon).", "HSE06 single point, 4 runs (168 atoms): 461 to 690 s each on 16 vCPUs (AMD EPYC, Intel Xeon)."]}